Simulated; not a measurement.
{"material": "amorphous C₉₁H₉ at 2.375 g/cm³", "nominal_atomic_percent": {"C": 91.0, "H": 9.0}, "how_its_cells_were_made": "Learned potentials (NEPs) cooled 6 melts of about 110 atoms (starting temperature 4000 K) at 140 to 560 K/ps, at the stated density. Of several coolings of each, the amorphous one of lowest energy was annealed by the learned potential PET-MAD. The amorphous ones were 4 from NEP89. VASP, in r²SCAN+rVV10 without spin, then relaxed each glass's atoms at 0 K. Springs hindered gas molecules from forming while it was hot. The density is an input. So fast a quench leaves far more dangling bonds than a real film has, and the composition may really crystallise or unmix.", "cell": "Number 4 of 4. One cell's values scatter about the glass's.", "atoms_in_the_cell": {"C": 100, "H": 10}, "structure": {"method": "A learned potential's quench, last relaxed in r²SCAN+rVV10 by our DFT code.", "cubic_cell_side_angstrom": 9.461, "positions_angstrom": {"C": [[2.07, 8.56, 6.01], [3.09, 5.06, 4.09], [7.94, 7.3, 1.38], [0.75, 4.04, 4.75], [7.03, 5.02, 1.68], [8.3, 4.66, 2.1], [9.15, 0.64, 6.52], [5.7, 4.29, 7.97], [8.69, 3.43, 2.69], [1.06, 4.83, 2.54], [7.92, 7.07, 7.5], [6.78, 2.44, 1.9], [5.01, 2.7, 3.88], [7.9, 8.18, 6.7], [3.94, 8.53, 7.81], [7.77, 2.46, 3.01], [2.96, 2.43, 8.1], [1.53, 5.19, 1.18], [5.26, 3.97, 3.16], [3.33, 8.1, 0.55], [0.59, 3.56, 3.22], [2.08, 6.98, 8.29], [4.93, 1.31, 6.98], [3.75, 4.86, 6.39], [2.78, 3.91, 6.18], [7.76, 8.84, 4.02], [9.39, 9.29, 1.54], [1.57, 2.38, 3.12], [6.75, 1.62, 0.84], [4.83, 6.63, 5.01], [6.86, 6.36, 1.32], [4.4, 4.96, 7.69], [1.01, 6.46, 4.2], [0.78, 7.97, 3.89], [8.0, 2.87, 5.52], [7.2, 0.88, 8.29], [6.77, 8.99, 6.3], [6.03, 1.91, 4.33], [5.16, 3.8, 0.55], [6.97, 0.19, 0.35], [2.19, 3.06, 7.16], [4.46, 2.22, 7.91], [2.31, 3.89, 4.79], [1.13, 5.08, 9.32], [6.07, 3.8, 1.74], [2.22, 1.86, 9.21], [4.66, 8.88, 2.25], [8.15, 4.47, 8.51], [6.78, 6.34, 7.72], [0.63, 1.64, 6.0], [8.21, 3.07, 8.94], [5.53, 3.03, 8.7], [9.19, 6.95, 1.9], [9.17, 6.57, 8.0], [6.69, 9.19, 4.99], [4.05, 4.76, 2.99], [7.89, 8.83, 1.34], [9.33, 2.18, 8.24], [9.1, 8.67, 6.03], [5.81, 9.32, 2.91], [2.52, 6.21, 1.93], [1.99, 5.77, 3.31], [3.35, 8.97, 6.59], [4.0, 0.58, 6.08], [0.58, 1.01, 1.15], [4.06, 0.63, 4.6], [6.89, 5.0, 8.01], [1.73, 1.53, 1.95], [0.72, 8.09, 2.24], [9.26, 5.3, 8.65], [0.72, 2.73, 7.05], [0.83, 1.66, 9.27], [0.36, 5.52, 4.94], [3.11, 7.88, 8.69], [0.83, 7.37, 7.78], [5.63, 0.47, 4.28], [3.76, 5.37, 1.82], [3.39, 8.58, 2.76], [3.63, 5.19, 8.8], [4.6, 8.6, 0.91], [3.82, 2.01, 4.04], [0.03, 3.04, 5.7], [3.93, 5.67, 5.21], [2.28, 5.71, 8.66], [8.99, 8.5, 4.52], [1.96, 8.67, 4.62], [5.62, 8.96, 0.04], [7.41, 2.37, 4.39], [5.2, 8.98, 8.2], [0.89, 8.21, 6.68], [6.84, 2.26, 8.95], [8.53, 1.05, 7.65], [7.17, 9.03, 2.7], [2.48, 7.78, 1.79], [3.09, 9.1, 3.98], [6.09, 0.35, 7.34], [2.75, 1.8, 1.08], [4.21, 4.8, 0.57], [9.3, 5.6, 2.23], [2.55, 2.63, 3.99]], "H": [[3.69, 2.26, 1.35], [1.52, 1.34, 5.48], [5.5, 6.96, 5.77], [7.36, 2.94, 6.39], [5.8, 6.75, 7.51], [8.97, 5.74, 5.57], [5.97, 4.55, 3.77], [4.94, 7.08, 4.03], [8.54, 3.09, 0.51], [5.9, 6.7, 0.98]]}}, "density": {"method": "It's an input.", "g_per_cm3": 2.37}, "pressure": {"method": "The static pressure at that density, in r²SCAN+rVV10 by our DFT code.", "known_error": "It was within 1.5 GPa of VASP's in 19 films. It depends on the quench, and isn't a prediction of a deposited film's stress.", "gpa": 3.8}, "thermal_conductivity": {"method": "Calculated by the harmonic theory of Allen and Feldman, in r²SCAN+rVV10 without spin, by our plane-wave PAW DFT code. That relaxed the cell's atoms again at its volume, to 0.003 eV/Å, and found its force constants by perturbation theory, at 500 eV and the k-point (¼, ¼, ¼). They were interpolated to 4×4×4 wavevectors. The long-ranged forces of the Born charges are left out in this cell, where the filled and empty levels at that k-point, which may be a defect's, lie within 0.5 eV, and the levels there are smeared by 0.05 eV. A mode's diffusivity sums its couplings to the others by the heat flux, and we gave that sum's delta function a Gaussian's standard deviation of 2.6 meV, which is four spacings of the lower half of the modes. The modes have Bose–Einstein statistics, and the structure is frozen at every temperature. Anharmonicity, the long free paths of sound waves, any electrons' heat and a film's interfaces are left out.", "known_error": "It failed its check, and can read far too low. For 17 films of silicon nitride, silicon and carbon at room temperature, it gave a median 0.7 of the measured value, and 0.4 to 1.0 for eight in ten. It told them apart no better than one constant does. Hydrogenated silicon came out at a third of the measured value, and a bulk diamond-like carbon at under a tenth. Three carbon films read 0.8 to 1.5 at room temperature, and 0.4 to 0.9 at 100 K.", "cautions": ["Some of these results are doubtful; see the notes after them."], "at_300_k_w_per_m_k": 1.67, "along_x_y_and_z_at_300_k_w_per_m_k": [2.02, 1.37, 1.62], "by_temperature_w_per_m_k": {"100 K": 0.408, "150 K": 0.746, "200 K": 1.09, "250 K": 1.4, "300 K": 1.67, "400 K": 2.07, "500 K": 2.34, "600 K": 2.53}, "notes_on_the_results": {"cautions": ["In this cell, halving or doubling the Gaussian changes the value at 100 K by 25%."]}}, "notes_on_the_results": {"remarks": ["2 of the 6 melts ended with crystallites or stacked layers, and are left out."]}, "run_times": ["r²SCAN+rVV10 relaxation, perturbation theory and Allen–Feldman sums in our DFT code (110 atoms): 403 s on 16 vCPUs (AMD EPYC)."]}